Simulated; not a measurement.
{"material": "amorphous SiO₂/largely crystalline HfO₂ with an oxide layer of 50% Pr and 50% Zr", "family": "dipole layers between amorphous silica and largely crystalline hafnia", "design": {"dopant": "Zr", "codopant": "Pr", "share": 50}, "added_cations_1e14_per_cm2": {"Pr": 3.63, "Zr": 3.63}, "method": "Learned potentials made this structure. NEP89 quenched the two films, and PET-MAD relaxed them, and then, with every mass set to 25 u, melted the middle of the stack at 5000 K, held it at 3200 K for 4.5 ps, cooled it to 1400 K in 9 ps and then to 100 K, and relaxed it. r²SCAN in our DFT code at 500 eV (PAW, Γ point, dipole correction) then relaxed it for up to 12 steps, towards 0.12 eV/Å. Atoms tagged 0 stayed where the potentials put them, and those tagged 2 moved as one body. The undoped stacks' and crystalline oxides' values were calculated beforehand in our DFT code, with the same PAW files. A threshold shift is the vacuum step of a blank, which is the same stack with a layer of HfO₂, less this stack's. The learned potential is poor for open 4f shells, so it melted La in place of Pr, and only the DFT relaxation tells the two apart. There Pr is trivalent, with its 4f electrons held in the core, so their levels are left out of the gap.", "check_against_measurements": "This method missed its check: for six elements, differences between mean shifts were 0.32 V off, where 0.25 was allowed and predicting no change gives 0.44. That supports a large change's direction, and not its size. The other quantities are unchecked. No measured shift was compared for Pr. No measured shift was compared for Zr.", "limits": "There is no silicon channel, gate metal or fixed charge, and the layer was put at the interface by hand. The potentials have no explicit long-range electrostatics. PET-MAD's energies favour large dipoles more than r²SCAN's do, so it probably exaggerates differences between layers. The slab's free faces can set its gap. The melt's height is fixed by an assumed volume for each oxide, which the added thickness mostly repeats.", "note": "This is one small glass. Its step scatters from glass to glass by 0.6 to 1.2 V, depending on the layer, so only the mean of many is a prediction. A state's shares are as our DFT code divides it among the atoms, and another division would give other shares.", "caution": "Some of these results are doubtful; see the notes after them.", "zero_of_the_shifts": "The blank only adds HfO₂ to HfO₂, which should shift nothing, yet its vacuum step lies 0.26 ± 0.05 V from that of the stack with no layer, for an unknown cause. So the zero of these shifts is unsure by about that much, and those from the blank were mostly more negative than the measured ones.", "threshold_shift_of_all_cells_V": {"mean": -0.477, "standard_error": 0.066, "cells": 127, "mean_from_the_stack_with_no_layer": -0.214}, "r2SCAN": {"vacuum_step_hafnia_less_silica_eV": -1.834, "slab_gap_eV": 3.765, "highest_filled_state_shares": {"O": 0.95, "Si": 0.0, "Hf": 0.01, "Pr": 0.01, "Zr": 0.02}, "lowest_empty_state_shares": {"O": 0.41, "Si": 0.0, "Hf": 0.58, "Pr": 0.0, "Zr": 0.0}, "threshold_shift_V": 0.189, "largest_force_left_eV_per_angstrom": 0.733, "dopants": {"Pr": {"effective_coordination_number": 5.59, "oxygen_bond_angstrom": 2.402, "share_of_its_oxygens_on_Si": 0.24, "share_of_its_oxygens_on_Hf": 0.59}, "Zr": {"effective_coordination_number": 4.98, "oxygen_bond_angstrom": 2.053, "share_of_its_oxygens_on_Si": 0.21, "share_of_its_oxygens_on_Hf": 0.58}}, "Si_O_Si_bridges": 44, "oxygens_on_one_Si": 8, "O_O_bonds": 0}, "structure_from_the_learned_potentials": {"cell_angstrom": [10.5, 10.5, 30.0], "elements": "O O O O O O Si Si Si O O O Si O Si Si Si Si O O O O O Si O O O Si O O Si O O O Si O O O Si O O Si O O O O O Si Si O Si O O O O O Si O O Si O Si O Si Si Si O O Si O O O O Hf Hf O Hf Hf O O Hf O O O Hf O O O O O O O Hf O Hf O O O O O Hf Hf O O O Hf Hf Hf O Hf O Hf O O O Hf O Hf O O O O O Hf O O O O O Hf O O Hf O Hf O O O Hf O O Hf Hf O O O O Pr Pr Zr Zr O O O Pr Zr Zr O O O Pr O O O O O", "tags": "1100110000001101000110000111010110110110110000010000101110000101010101111222211212222121212221212122212221121111211212122121111222121111111122121111111111111111111111", "positions_angstrom": [[0.534, 6.227, 11.428], [3.047, 5.608, 11.083], [2.245, 6.961, 6.266], [9.739, 0.756, 5.479], [0.069, 1.26, 10.82], [6.418, 10.275, 10.812], [4.377, 3.445, 7.047], [8.325, 4.834, 6.828], [2.793, 5.748, 7.194], [3.972, 4.904, 6.415], [1.731, 2.239, 9.117], [9.006, 8.667, 5.807], [3.785, 0.731, 11.804], [5.17, 8.045, 13.112], [6.05, 4.673, 9.055], [7.655, 0.348, 11.681], [5.438, 9.182, 6.883], [8.047, 7.608, 6.604], [8.058, 1.578, 7.25], [2.468, 1.656, 11.753], [4.006, 7.963, 10.698], [2.16, 9.079, 8.016], [0.265, 2.458, 7.056], [9.608, 6.411, 8.838], [4.755, 3.789, 8.607], [7.029, 3.93, 10.112], [2.528, 7.441, 12.823], [10.459, 10.223, 11.306], [3.973, 8.956, 6.208], [9.089, 6.811, 13.043], [6.451, 1.424, 7.128], [7.913, 1.934, 11.506], [4.949, 1.411, 12.729], [10.213, 9.863, 7.686], [9.462, 5.956, 11.731], [1.045, 3.56, 11.555], [1.187, 9.284, 5.609], [5.464, 5.962, 9.831], [5.163, 2.917, 13.496], [9.506, 5.06, 7.94], [8.896, 6.218, 10.265], [1.926, 6.034, 12.232], [5.422, 9.258, 8.526], [1.712, 4.614, 7.666], [3.032, 2.526, 6.933], [6.487, 8.022, 6.477], [5.645, 2.652, 6.416], [3.933, 6.481, 10.013], [9.346, 2.083, 6.39], [3.34, 6.514, 8.507], [2.411, 8.58, 6.48], [6.914, 4.845, 7.674], [7.445, 10.489, 13.247], [8.411, 7.38, 8.213], [0.723, 9.356, 10.177], [8.869, 9.911, 11.182], [1.313, 2.256, 10.688], [0.404, 7.352, 8.61], [8.251, 6.157, 5.89], [1.647, 2.975, 7.688], [6.047, 0.08, 6.324], [3.802, 8.259, 12.281], [5.942, 1.275, 8.66], [7.529, 3.505, 11.582], [10.173, 9.781, 6.065], [5.463, 0.013, 9.538], [8.738, 3.546, 5.906], [4.067, 0.419, 10.251], [0.667, 8.96, 8.63], [6.345, 3.689, 12.665], [3.473, 9.844, 12.6], [2.058, 0.434, 17.191], [7.171, 8.598, 15.179], [2.052, 4.366, 22.988], [9.05, 4.36, 22.995], [0.301, 0.225, 22.697], [0.306, 6.95, 24.09], [6.15, 3.432, 16.785], [5.489, 4.458, 20.911], [7.304, 5.476, 22.71], [0.653, 7.702, 17.081], [7.304, 0.226, 22.704], [5.555, 5.806, 24.521], [0.285, 2.947, 22.506], [3.802, 1.697, 24.09], [9.141, 6.643, 20.76], [2.051, 0.557, 24.507], [9.571, 7.05, 16.005], [5.549, 2.994, 24.474], [2.13, 7.021, 20.673], [2.061, 8.25, 24.453], [3.82, 8.199, 22.501], [0.297, 1.698, 24.089], [0.945, 8.99, 15.492], [3.81, 6.952, 24.089], [5.139, 5.319, 16.369], [9.056, 8.247, 24.467], [7.406, 4.002, 18.674], [2.056, 5.81, 24.513], [2.044, 2.997, 24.456], [5.556, 9.612, 22.985], [0.584, 2.947, 20.335], [9.052, 0.552, 24.514], [3.805, 0.226, 22.695], [5.56, 8.248, 24.464], [5.944, 0.452, 18.826], [7.144, 3.014, 20.364], [5.555, 4.361, 22.997], [2.43, 6.963, 16.921], [9.19, 10.487, 18.864], [2.442, 2.021, 19.729], [9.11, 5.28, 19.2], [5.547, 0.552, 24.512], [9.121, 9.261, 20.745], [2.117, 4.182, 20.909], [7.3, 1.698, 24.097], [4.144, 10.147, 18.99], [9.051, 9.611, 22.988], [4.395, 3.361, 17.96], [9.059, 5.804, 24.518], [3.81, 2.948, 22.508], [0.008, 3.821, 18.65], [3.808, 5.474, 22.705], [3.916, 3.421, 19.924], [0.406, 9.906, 12.792], [4.468, 9.862, 15.467], [2.107, 1.442, 14.626], [9.043, 2.995, 24.472], [7.298, 2.945, 22.512], [2.054, 9.616, 22.981], [7.727, 4.638, 16.071], [0.302, 5.473, 22.704], [3.981, 6.553, 20.776], [9.425, 0.478, 17.027], [0.398, 7.881, 20.408], [7.284, 9.372, 18.829], [0.471, 9.101, 18.641], [0.162, 1.148, 19.563], [7.53, 7.904, 20.291], [5.395, 1.948, 20.138], [0.3, 8.197, 22.504], [7.308, 6.952, 24.096], [5.871, 9.559, 14.162], [7.31, 8.196, 22.506], [8.803, 4.447, 12.101], [1.497, 5.214, 13.562], [5.673, 2.694, 14.988], [9.504, 5.016, 14.69], [6.908, 6.803, 16.582], [2.23, 0.067, 19.234], [2.524, 10.245, 15.408], [10.498, 3.045, 14.546], [9.074, 3.923, 20.826], [3.71, 5.434, 19.167], [9.431, 8.93, 14.24], [3.298, 5.149, 17.126], [1.775, 3.163, 13.505], [3.749, 3.638, 13.409], [6.332, 1.49, 17.29], [1.783, 9.556, 20.887], [0.534, 2.24, 16.718], [5.548, 7.709, 20.49], [1.994, 4.009, 16.279], [7.689, 6.677, 18.688], [0.112, 6.56, 18.704], [7.836, 1.278, 19.713]]}, "structure_after_r2SCAN": {"cell_angstrom": [10.5, 10.5, 30.0], "elements": "O O O O O O Si Si Si O O O Si O Si Si Si Si O O O O O Si O O O Si O O Si O O O Si O O O Si O O Si O O O O O Si Si O Si O O O O O Si O O Si O Si O Si Si Si O O Si O O O O Hf Hf O Hf Hf O O Hf O O O Hf O O O O O O O Hf O Hf O O O O O Hf Hf O O O Hf Hf Hf O Hf O Hf O O O Hf O Hf O O O O O Hf O O O O O Hf O O Hf O Hf O O O Hf O O Hf Hf O O O O Pr Pr Zr Zr O O O Pr Zr Zr O O O Pr O O O O O", "tags": "1100110000001101000110000111010110110110110000010000101110000101010101111222211212222121212221212122212221121111211212122121111222121111111122121111111111111111111111", "positions_angstrom": [[0.556, 6.26, 11.612], [3.036, 5.561, 11.08], [2.245, 6.961, 6.266], [9.739, 0.756, 5.479], [0.223, 1.197, 10.991], [6.49, 10.238, 10.767], [4.377, 3.445, 7.047], [8.325, 4.834, 6.828], [2.793, 5.748, 7.194], [3.972, 4.904, 6.415], [1.731, 2.239, 9.117], [9.006, 8.667, 5.807], [3.771, 0.642, 11.738], [5.321, 8.324, 12.993], [6.05, 4.673, 9.055], [7.738, 0.258, 11.648], [5.438, 9.182, 6.883], [8.047, 7.608, 6.604], [8.058, 1.578, 7.25], [2.621, 1.754, 11.708], [4.007, 7.924, 10.68], [2.16, 9.079, 8.016], [0.265, 2.458, 7.056], [9.608, 6.411, 8.838], [4.755, 3.789, 8.607], [7.054, 3.879, 10.051], [2.755, 7.308, 12.924], [10.534, 10.135, 11.364], [3.973, 8.956, 6.208], [8.941, 6.691, 13.049], [6.451, 1.424, 7.128], [7.971, 1.858, 11.471], [5.023, 1.205, 12.613], [10.213, 9.863, 7.686], [9.467, 5.942, 11.743], [1.09, 3.577, 11.61], [1.187, 9.284, 5.609], [5.461, 5.935, 9.856], [5.311, 2.664, 13.409], [9.506, 5.06, 7.94], [8.952, 6.24, 10.277], [1.988, 5.954, 12.32], [5.422, 9.258, 8.526], [1.712, 4.614, 7.666], [3.032, 2.526, 6.933], [6.487, 8.022, 6.477], [5.645, 2.652, 6.416], [3.92, 6.443, 10.016], [9.346, 2.083, 6.39], [3.34, 6.514, 8.507], [2.411, 8.58, 6.48], [6.914, 4.845, 7.674], [7.594, 10.362, 13.215], [8.411, 7.38, 8.213], [0.798, 9.336, 10.18], [8.956, 9.885, 11.069], [1.368, 2.287, 10.722], [0.404, 7.352, 8.61], [8.251, 6.157, 5.89], [1.647, 2.975, 7.688], [6.047, 0.08, 6.324], [3.886, 8.255, 12.249], [5.942, 1.275, 8.66], [7.567, 3.418, 11.496], [10.173, 9.781, 6.065], [5.506, -0.004, 9.531], [8.738, 3.546, 5.906], [4.08, 0.314, 10.209], [0.667, 8.96, 8.63], [6.376, 3.59, 12.581], [3.25, 9.784, 12.499], [1.984, -0.194, 16.756], [7.065, 8.461, 15.277], [2.171, 3.552, 22.598], [9.168, 3.545, 22.605], [0.419, -0.59, 22.307], [0.424, 6.135, 23.7], [6.344, 2.84, 16.58], [5.652, 3.567, 20.531], [7.422, 4.66, 22.32], [0.758, 6.998, 16.716], [7.422, -0.589, 22.314], [5.673, 4.991, 24.131], [0.403, 2.132, 22.116], [3.92, 0.882, 23.7], [9.235, 5.867, 20.416], [2.169, -0.258, 24.117], [9.449, 6.598, 15.848], [5.668, 2.18, 24.084], [2.205, 6.225, 20.325], [2.179, 7.435, 24.063], [3.938, 7.384, 22.111], [0.415, 0.883, 23.699], [0.978, 8.313, 15.222], [3.929, 6.137, 23.699], [5.342, 4.716, 16.166], [9.175, 7.432, 24.077], [7.577, 3.088, 18.336], [2.175, 4.995, 24.123], [2.163, 2.182, 24.066], [5.674, 8.797, 22.595], [0.695, 2.171, 19.951], [9.171, -0.263, 24.124], [3.924, -0.589, 22.305], [5.679, 7.433, 24.074], [6.04, -0.368, 18.338], [7.251, 2.111, 20.006], [5.674, 3.546, 22.607], [2.549, 6.24, 16.69], [9.296, 9.675, 18.402], [2.531, 1.232, 19.353], [9.179, 4.518, 18.861], [5.666, -0.263, 24.122], [9.229, 8.489, 20.318], [2.237, 3.383, 20.531], [7.418, 0.883, 23.707], [4.215, 9.36, 18.471], [9.17, 8.796, 22.598], [4.519, 2.65, 17.604], [9.177, 4.99, 24.128], [3.928, 2.132, 22.118], [0.176, 3.144, 18.307], [3.926, 4.659, 22.315], [4.031, 2.621, 19.557], [0.383, 9.688, 12.852], [4.243, 9.621, 15.302], [1.996, 1.106, 14.381], [9.162, 2.18, 24.082], [7.416, 2.13, 22.122], [2.172, 8.801, 22.591], [7.876, 4.136, 15.949], [0.42, 4.658, 22.314], [4.062, 5.836, 20.418], [9.471, -0.351, 16.517], [0.498, 7.13, 20.015], [7.398, 8.492, 18.328], [0.585, 8.369, 18.238], [0.179, 0.457, 19.039], [7.618, 7.132, 19.935], [5.488, 1.099, 19.693], [0.418, 7.382, 22.114], [7.426, 6.137, 23.706], [5.952, 9.675, 14.315], [7.428, 7.381, 22.116], [8.834, 4.373, 11.995], [1.601, 5.109, 13.652], [6.042, 2.128, 14.724], [9.42, 4.649, 14.432], [7.024, 6.373, 16.373], [2.318, -0.68, 18.725], [2.355, 9.759, 14.818], [10.498, 2.749, 14.429], [9.188, 3.11, 20.451], [3.839, 4.672, 18.851], [9.331, 8.734, 14.356], [3.468, 4.468, 16.789], [1.906, 3.018, 13.624], [3.928, 3.415, 13.597], [6.406, 0.759, 16.865], [1.885, 8.803, 20.452], [0.556, 1.631, 16.417], [5.626, 7.044, 20.154], [2.16, 3.36, 15.848], [7.607, 5.766, 18.466], [0.115, 5.863, 18.327], [7.891, 0.367, 19.301]]}, "notes_on_the_results": {"known_limit": "Where our DFT code holds a lanthanide's 4f shell in the core, it uses pslibrary's PAW files with an added f projector. That projector was set by agreement with VASP, so a repeat in VASP isn't wholly independent. "}, "run_times": ["melt and quench of 2 cells with the learned potential PET-MAD, 64 runs (166 atoms): 2,256 to 5,454 s each on 4 vCPUs (AMD EPYC, Intel Xeon).", "r²SCAN relaxation in our DFT code, 128 runs (166 atoms): 138 to 1,035 s each on 16 vCPUs (AMD EPYC, Intel Xeon).", "HSE06 single point in our DFT code, 4 runs (166 atoms): 427 to 1,024 s each on 16 vCPUs (AMD EPYC, Intel Xeon)."]}